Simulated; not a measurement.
{"formula": "Zr2Ni4AlSb", "space_group": "P-3m1", "property": "Mössbauer parameters", "of": {"nucleus": "121Sb"}, "method": {"name": "r²SCAN", "program": "dft", "known_error": "In our tests its isomer shifts missed 16 measured ones by 0.5 mm/s on average, and its quadrupole couplings missed 83 measured ones of various elements, three of them Sb's, by 10% in the median."}, "notes": ["The parameters are for atoms at rest. Velocities are for the γ ray of 37.13 keV. The coupling is eQVzz, for the ground level's tabulated quadrupole moment Q of −543 mb (Stone, IAEA, INDC(NDS)-0833, 2021).", "The isomer shift is against InSb, from the density at the nucleus by a straight line that is fitted to the measured shifts of 16 sites. In our tests that line put InSb itself at +0.47 mm/s, and not at zero. How well it ranks similar crystals hasn't been tested.", "Spin–orbit coupling is left out, which can move the gradients at and beside Sb. In our tests it moved some heavy elements' by next to nothing, and Bi's in Bi₂Se₃ by over half."], "values": {"sites": {"Sb": {"isomer_shift_mm_per_s": 3.19, "quadrupole_coupling_mm_per_s": -3.66, "Vzz_1e21_V_per_m2": 8.34, "asymmetry": 0, "Vzz_axis": "along c"}}}, "structure": {"cell": {"a": 4.138, "c": 8.188}, "sites": [["Zr", "2d", "1/3", "2/3", 0.2415], ["Ni", "2d", "1/3", "2/3", 0.6006], ["Ni", "2d", "1/3", "2/3", 0.9208], ["Al", "1a", 0, 0, 0], ["Sb", "1b", 0, 0, 0.5]], "relaxed_in": "r²SCAN", "starting_structure": "a calculated one from the Open Quantum Materials Database"}, "ground_state": {"method": "r²SCAN", "program": "dft", "energy_above_hull_meV_per_atom": 25, "magnetic_order": "none"}, "notes_on_the_results": {"notes": ["By Löwdin's projections, Sb's valence shell holds 1.51 s and 3.83 p electrons, of which the p orbital along the axis of Vzz holds 1.23 electrons, and the two across it 1.30 each on average. These counts move charge from anions to cations, so they compare only between sites with like neighbours, and to about 0.03 electron. In our tests an imbalance of under 0.2 electron followed the gradient poorly. In a few test crystals an s electron was worth about −19 mm/s of shift, and a p electron +1."]}, "run_times": {"this_property": ["r²SCAN single point with electric field gradients, 2 runs (8 atoms): 11 s (1,800 k-points) and 21 s (4,000 k-points) on 16 vCPUs (AMD EPYC).", "r²SCAN single point (8 atoms, 882 k-points): 32 s on 4 vCPUs (AMD EPYC).", "Together these used 11 vCPU-minutes."]}}